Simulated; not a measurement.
{"formula": "Cs3RbAg2Sb2", "space_group": "Pm", "property": "orbital make-up of the electronic states", "method": {"name": "r²SCAN+rVV10, with Löwdin's projections of the states", "program": "our DFT code", "known_error": "In our tests on 61 crystals, our DFT code and VASP agreed within 0.05 eV on a centre and 1 point on a share nine times in ten, but another choice of orbitals often changes a share by 10 to 60% of itself, and typically moves a centre by 0.1 eV, or by 0.3 for an early metal's d and 0.7 for a metal's p."}, "notes": ["Our DFT code projects the states on free atoms' orbitals, made orthogonal by Löwdin's method, and our own script averages over energy, so counts and shares are approximate.", "A shell's centre is the mean energy of the middle 80% of its filled states, over all its element's atoms, and its marks are the means around their 10% and 90% points. Its count includes its share of the bonds, so a formally empty shell has one too.", "The shares of the highest filled and the lowest empty state are means over any states that are degenerate with them. Those within 0.3 eV can differ, since a flatter band nearby can outweigh that state.", "The empty d shell of Cs isn't projected on, so the other atoms' shares take in part of that weight.", "These states are calculated without spin–orbit coupling, which would split Cs 5p, Rb 4p and Sb 5p.", "The remaining notes are on the crystal's structure and ground state.", "The gap in r²SCAN+rVV10 is typically 20 to 30% too narrow, by our tests."], "caution": "Some of these results are doubtful; see the notes after them.", "structure": {"cell": {"a": 6.819, "b": 6.637, "c": 7.369, "beta": 106.95}, "sites": [["Cs", "1a", 0, 0, 0], ["Cs", "1a", 0.3551, 0, 0.6737], ["Cs", "1b", 0.0725, 0.5, 0.347], ["Rb", "1b", 0.725, 0.5, 0.6713], ["Ag", "2c", 0.5347, 0.2467, 0.1782], ["Sb", "1a", 0.7811, 0, 0.4342], ["Sb", "1b", 0.3042, 0.5, 0.9175]], "relaxed_in": "r²SCAN+rVV10", "starting_structure": "a calculated one from the Open Quantum Materials Database"}, "values": {"filled_shells": {"Cs 5p": {"electrons_per_atom": 6.0, "centre_eV": -9.57, "lower_mark_eV": -10.0, "upper_mark_eV": -9.1}, "Rb 4p": {"electrons_per_atom": 6.0, "centre_eV": -12.18, "lower_mark_eV": -12.2, "upper_mark_eV": -12.2}, "Ag 4d": {"electrons_per_atom": 9.9, "centre_eV": -3.92, "lower_mark_eV": -4.3, "upper_mark_eV": -3.5}, "Sb 5s": {"electrons_per_atom": 1.7, "centre_eV": -8.03, "lower_mark_eV": -9.1, "upper_mark_eV": -5.5}, "Sb 5p": {"electrons_per_atom": 4.5, "centre_eV": -0.86, "lower_mark_eV": -3.1, "upper_mark_eV": -0.2}}, "shares_within_0.3_eV_of_the_valence_band_top_percent": {"Sb 5p": 80, "Ag 4d": 5, "the rest": 14}, "shares_within_0.3_eV_of_the_conduction_band_bottom_percent": {"Sb 5p": 8, "Sb 5s": 2, "the rest": 90}, "shares_of_the_highest_filled_state_percent": {"Sb 5p": 78, "Ag 4d": 6, "the rest": 16}, "shares_of_the_lowest_empty_state_percent": {"Sb 5p": 7, "Sb 5s": 4, "the rest": 89}}, "ground_state": {"method": "r²SCAN+rVV10", "program": "our DFT code", "energy_above_hull_meV_per_atom": 4, "magnetic_order": "none"}, "notes_on_the_results": {"notes": ["Energies are from the valence-band top, and states are counted down to −12 eV, or −17 for Cs 5p, Rb 4p, Sb 5s and Sb 5p. A shell may have gaps between its marks, so its centre is a mean and needn't be a level. Weight in a distant band can pull a mark far out, and the centre too.", "The highest energy at which Cs 5p holds most of the states is −9.11 eV, and the next band begins 0.45 eV above that. The highest energy at which Rb 4p holds most of the states is −12.16 eV, and the next band begins 2.00 eV above that.", "The rest of the states lies in shells that aren't named, such as most elements' outer s, or in no orbital, as between the atoms. At the conduction-band bottom it is so large that the named shells are a poor description. Most metals' empty p shells aren't projected on, so their neighbours' counts and shares take in part of that weight."]}, "run_times": {"this_property": ["Our DFT code, r²SCAN+rVV10 single point with density of states (8 atoms, 4×4×4 k-mesh, 648-point k-mesh for the density of states): 76 s on 16 vCPUs (AMD EPYC)."]}}